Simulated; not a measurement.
{"formula": "NaYb(BH4)4", "space_group": "C2/c", "property": "phonon spectrum", "method": {"name": "harmonic phonons by finite displacements in r²SCAN", "program": "The DFT code for the forces and phonopy 4.13 for the interpolation, with our own scripts for the force constants and sums", "known_error": "Our tests against measurement had no spectrum whose electrons changed their state."}, "notes": ["Wavevectors q are in the reciprocal axes of the conventional cell. After ≡ comes the shortest equivalent one.", "The values leave out spin–orbit coupling.", "The remaining notes are on the crystal's structure and ground state.", "r²SCAN binds trivalent Yb too weakly, by about 0.6 eV for each Yb atom beyond its usual error, and divalent YbCl₂ by 0.4, in our tests against measurement. It also puts Yb's filled 4f levels too high, which narrows the gap of a compound of divalent Yb or closes it.", "Beside the open 4f shell of trivalent Ce, Eu or Yb, the gap in r²SCAN usually opens at the 4f levels, and was 4 to 8 times too narrow in our tests on five oxides.", "With spin–orbit coupling a gap in r²SCAN is usually too narrow, so it needn't be nearer the real one than the gap without.", "r²SCAN can choose the wrong magnetic order, or give one to a crystal that really has none."], "caution": "Some of these results are doubtful; see the notes after them.", "structure": {"cell": {"a": 8.362, "b": 11.994, "c": 8.875, "beta": 90.49}, "sites": [["Na", "4a", 0, 0, 0], ["Yb", "4e", 0, 0.3521, 0.25], ["B", "8f", 0.0174, 0.2338, 0.4697], ["B", "8f", 0.2381, 0.4677, 0.2382], ["H", "8f", 0.011, 0.332, 0.9987], ["H", "8f", 0.0349, 0.1801, 0.5824], ["H", "8f", 0.0934, 0.2013, 0.1117], ["H", "8f", 0.1304, 0.494, 0.6585], ["H", "8f", 0.1397, 0.2342, 0.3928], ["H", "8f", 0.1421, 0.0226, 0.2697], ["H", "8f", 0.1881, 0.464, 0.3683], ["H", "8f", 0.2394, 0.1298, 0.8006]], "relaxed_in": "r²SCAN", "starting_structure": "a measured one from the Crystallography Open Database"}, "values": {"has_imaginary_modes": null, "highest_frequency_cm-1": null, "mean_frequency_cm-1": null, "zero_point_energy_meV_per_atom": null, "vibrational_entropy_J_per_K_mol_atoms": null, "isochoric_heat_capacity_J_per_K_mol_atoms": null}, "ground_state": {"method": "r²SCAN", "program": "dft", "energy_above_hull_meV_per_atom": 36, "magnetic_order": "ferromagnetic", "kind_of_order_is_decided_in_this_method": false}, "notes_on_the_results": {"notes": ["The spectrum isn't settled, since shifts of the atoms by about 0.003 Å changed the energy or the moments by more than harmonic forces allow.", "So the following numbers, which the forces give all the same, don't count as values. They may be far off, and show neither that the crystal is stable nor that it would distort. They were found by frozen waves at 6 distinct wavevectors, interpolated by phonopy from a superlattice that is at least 14 Å across. The lowest mode is 1994i cm⁻¹ at Γ.", "At Γ the optical modes are at 1994i, 1612i, 104i, 36, 46, 47, 48, 50, 51, 66, 69, 92, 103, 106, 116, 148, 148, 149, 162, 176, 183, 184, 186, 194, 198, 206, 209, 217, 218, 222, 223, 234, 237, 242, 302, 374, 375, 393, 396, 398, 400, 432, 450, 462, 465, 472, 485, 491, 496, 498, 511, 540, 552, 555, 566, 670, 680, 712, 893, 1047, 1080, 1080, 1080, 1087, 1089, 1091, 1102, 1103, 1105, 1106, 1108, 1128, 1144, 1153, 1187, 1197, 1197, 1199, 1200, 1202, 1207, 1223, 1238, 1245, 1257, 1258, 1258, 1269, 1272, 1272, 1274, 1281, 1283, 1312, 1321, 1808, 1817, 2097, 2139, 2294, 2301, 2302, 2308, 2308, 2309, 2316, 2317, 2317, 2319, 2324, 2330, 2331, 2333, 2341, 2342, 2353, 2359, 2367, 2368, 2493, 2530, 2540, 2540, 2572, 2582, 2583, 2583, 2586 and 2632 cm⁻¹. That is without the field of a longitudinal wave, with which the highest is 2633 cm⁻¹. The whole spectrum's top is 2880 cm⁻¹.", "On the zone's boundary, where a wave doubles the cell, the lowest mode at each point is 1916i cm⁻¹ at q = (1/2, 1/2, 1/2), 1718i cm⁻¹ at q = (1, 0, 0) ≡ (0, 1, 0), 1664i cm⁻¹ at q = (1/2, 1/2, 0), 1626i cm⁻¹ at q = (0, 0, 1/2) and 1415i cm⁻¹ at q = (1, 0, 1/2) ≡ (0, 1, 1/2).", "With every imaginary mode, which is 15.5% of all, taken as a real one of the same size, the sums over the zone give a mean frequency of 1122 cm⁻¹, a zero-point energy of 208.7 meV per atom, and at 298 K an entropy of 9.7 and a heat capacity of 9.4 J/(K·mol of atoms). The lowest gap in the spectrum runs from 1935 to 2076 cm⁻¹.", "The remaining notes are on the crystal's structure and ground state.", "The crystal's relaxation began in space group Cmcm with 44 atoms in the primitive cell, and didn't keep that symmetry.", "The magnetic order is undecided, since the lowest states are too close to rank with confidence.", "The gap depends on the order: in r²SCAN and on the same k-points, another state, with opposed spins and no net moment, has a gap that is 0.07 eV wider."]}, "run_times": {"this_property": ["r²SCAN single point, 251 runs (spin-polarised): from 90 s (44 atoms, 128 k-points) to 41 min (88 atoms, 64 k-points) on 16 vCPUs, summing to 82 h.", "r²SCAN single point, 57 runs (88 atoms, 64 k-points, spin-polarised): 6.2 to 36 min each on 32 vCPUs, summing to 18 h.", "r²SCAN single point, with its SCF unconverged, 121 runs (88 atoms, 64 k-points, spin-polarised): 18 to 54 min each on 16 vCPUs (AMD EPYC), summing to 59 h.", "PBEsol+U single point, 4 runs (spin-polarised): from 32 s (44 atoms, 90 k-points) to 1.9 min (88 atoms, 45 k-points) on 16 vCPUs (AMD EPYC), summing to 3.5 min.", "PBEsol+U search for the lowest filling of the orbitals (88 atoms, 4 k-points, spin-polarised, light settings): 2.6 min on 16 vCPUs (AMD EPYC).", "PBEsol+U relaxation (88 atoms, 12 k-points, spin-polarised, 8 steps): 5.2 min on 16 vCPUs (AMD EPYC).", "PBEsol+U single point with band energies, 3 runs (44 atoms, 90 k-points, spin-polarised): from 39 s (bands at 30 k-points) to 52 s (bands at 107 k-points) on 16 vCPUs (AMD EPYC), summing to 2.2 min.", "PBEsol+U DFPT permittivity and Born charges with their ground state (44 atoms, 48 k-points, spin-polarised): 5.5 min on 16 vCPUs (AMD EPYC).", "phonopy, phonon spectrum and thermal properties from given force constants (44 atoms): 50 s on 4 vCPUs (Intel Xeon).", "Together these used 2845 vCPU-hours."]}}